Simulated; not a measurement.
{"formula": "CuInHfSeS2", "space_group": "Cmcm", "property": "orbital make-up of the electronic states", "method": {"name": "r²SCAN, with Löwdin's projections of the states", "program": "our DFT code", "known_error": "In our tests on 61 crystals, our DFT code and VASP agreed within 0.05 eV on a centre and 1 point on a share nine times in ten, but another choice of orbitals often changes a share by 10 to 60% of itself, and typically moves a centre by 0.1 eV, or by 0.3 for an early metal's d and 0.7 for a metal's p."}, "notes": ["Our DFT code projects the states on free atoms' orbitals, made orthogonal by Löwdin's method, and our own script averages over energy, so counts and shares are approximate.", "A shell's centre is the mean energy of the middle 80% of its filled states, over all its element's atoms, and its marks are the means around their 10% and 90% points. Its count includes its share of the bonds, so a formally empty shell has one too.", "Energies are from the valence-band top, and states are counted down to −12 eV, or −17 for In 5s, In 5p, Hf 5d, Se 4p and S 3p. A shell may have gaps between its marks, so its centre is a mean and needn't be a level. Weight in a distant band can pull a mark far out, and the centre too.", "The shares of the highest filled and the lowest empty state are means over any states that are degenerate with them. Those within 0.3 eV can differ, since a flatter band nearby can outweigh that state.", "The rest of the states lies in shells that aren't named, such as most elements' outer s, or in no orbital, as between the atoms. Most metals' empty p shells aren't projected on, so their neighbours' counts and shares take in part of that weight.", "These states are calculated without spin–orbit coupling, which would split Hf 5d, In 5p and Se 4p.", "The remaining notes are on the crystal's structure and ground state.", "r²SCAN puts Cu's and Ag's filled d levels too high, so such a compound's gap is typically 0.6 to 1.1 eV too narrow, and can close."], "structure": {"cell": {"a": 3.715, "b": 14.321, "c": 9.993}, "sites": [["Cu", "4c", 0, 0.4604, 0.25], ["In", "4c", 0, 0.7548, 0.25], ["Hf", "4a", 0, 0, 0], ["Se", "4c", 0, 0.072, 0.25], ["S", "8f", 0, 0.3815, 0.0532]], "relaxed_in": "r²SCAN", "starting_structure": "a calculated one from the Open Quantum Materials Database"}, "values": {"filled_shells": {"Cu 3d": {"electrons_per_atom": 9.7, "centre_eV": -2.62, "lower_mark_eV": -4.2, "upper_mark_eV": -1.2}, "In 5s": {"electrons_per_atom": 1.9, "centre_eV": -3.43, "lower_mark_eV": -6.2, "upper_mark_eV": -0.9}, "In 5p": {"electrons_per_atom": 0.9, "centre_eV": null, "lower_mark_eV": null, "upper_mark_eV": -1.6}, "Hf 5d": {"electrons_per_atom": 2.7, "centre_eV": null, "lower_mark_eV": null, "upper_mark_eV": -1.5}, "Se 4p": {"electrons_per_atom": 4.7, "centre_eV": -3.55, "lower_mark_eV": -5.7, "upper_mark_eV": -0.8}, "S 3p": {"electrons_per_atom": 4.7, "centre_eV": -3.61, "lower_mark_eV": -5.6, "upper_mark_eV": -1.3}}, "shares_within_0.3_eV_of_the_valence_band_top_percent": {"Se 4p": 39, "Cu 3d": 23, "S 3p": 20, "In 5s": 9, "Hf 5d": 5, "In 5p": 1, "the rest": 2}, "shares_within_0.3_eV_of_the_conduction_band_bottom_percent": {"Hf 5d": 66, "In 5p": 13, "S 3p": 8, "Cu 3d": 2, "Se 4p": 2, "In 5s": 1, "the rest": 9}, "shares_of_the_highest_filled_state_percent": {"Se 4p": 56, "Cu 3d": 27, "S 3p": 16, "the rest": 1}, "shares_of_the_lowest_empty_state_percent": {"Hf 5d": 53, "In 5p": 31, "S 3p": 3, "Se 4p": 3, "Cu 3d": 2, "the rest": 9}}, "ground_state": {"method": "r²SCAN", "program": "our DFT code", "energy_above_hull_meV_per_atom": 105, "magnetic_order": "none"}, "notes_on_the_results": {"notes": ["Part of In 5p lies far down, among the s bands, which pull its lower mark down to −13.7 eV, and can pull its centre too, which comes out at −5.63 eV, so neither is given as a value.", "Part of Hf 5d lies far down, among the s bands, which pull its lower mark down to −11.5 eV, and can pull its centre too, which comes out at −4.32 eV, so neither is given as a value."]}, "run_times": {"this_property": ["Our DFT code, r²SCAN single point with density of states (12 atoms, 192 k-points, 1,536-point k-mesh for the density of states): 49 s on 16 vCPUs (AMD EPYC)."]}}